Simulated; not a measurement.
{"formula": "TlBr", "space_group": "Pm-3m", "property": "the elastic constants, and the bulk, shear and Young's moduli", "method": {"name": "small strains, starting from the crystal as relaxed in vdW-DF3-opt2", "program": "VASP 6.6.1", "run_in": "vdW-DF3-opt2", "as_run": ["VASP strained the relaxed crystal, in vdW-DF3-opt2."], "in_general": "The cell is strained slightly along each independent direction, its atoms are relaxed, and the elastic constants are read from the stresses, in the ground state's own method and magnetic order. The moduli are Hill's means for a dense polycrystal at 0 K. They say how a perfect crystal gives at first, and nothing of when it yields or breaks. Our DFT code, VASP or ABINIT gives the forces and stresses, and our own scripts fit the constants to them. Outside our DFT code they also relax the atoms, and they correct VASP's stress for its cutoff."}, "notes": ["VASP strained the relaxed crystal, in vdW-DF3-opt2."], "structure": {"cell": {"a": 3.957}, "sites": [["Tl", "1a", 0, 0, 0], ["Br", "1b", 0.5, 0.5, 0.5]], "relaxed_in": "vdW-DF3-opt2", "starting_structure": "a measured one from the Crystallography Open Database"}, "values": {"bulk_modulus_in_GPa": 26, "shear_modulus_in_GPa": 11, "Young's_modulus_in_GPa": 29}, "notes_on_the_results": {"notes": ["Elastic constants in GPa (atoms relaxed under strains of about 1%): C₁₁ = 42.6, C₁₂ = 17.3, C₄₄ = 10.4.", "A polycrystal, by Hill's mean: bulk modulus 25.8 GPa, shear modulus 11.2 GPa, Young's modulus 29.4 GPa, Poisson's ratio 0.31."]}, "run_times": {"this_calculation": ["The learned potential PET-OMat, finite-difference Hessian to precondition DFT's relaxation, 2 runs (2 atoms): 1 s each on 4 vCPUs (AMD EPYC).", "VASP, vdW-DF3-opt2 relaxation in a fixed cell for the elastic constants, 2 runs (2 atoms, 500 k-points, 1 step): 18 to 83 s each on 16 vCPUs (AMD EPYC).", "Together these used 27 vCPU-minutes."]}}